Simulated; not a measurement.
{"formula": "Ac4IrBr5", "space_group": "Immm", "property": "orbital make-up of the electronic states", "method": {"name": "r²SCAN+rVV10, with Löwdin's projections of the states", "program": "our DFT code", "known_error": "In our tests on 61 crystals, our DFT code and VASP agreed within 0.05 eV on a centre and 1 point on a share nine times in ten, but another choice of orbitals often changes a share by 10 to 60% of itself, and typically moves a centre by 0.1 eV, or by 0.3 for an early metal's d and 0.7 for a metal's p."}, "notes": ["Our DFT code projects the states on free atoms' orbitals, made orthogonal by Löwdin's method, and our own script averages over energy, so counts and shares are approximate.", "A shell's centre is the mean energy of the middle 80% of its filled states, over all its element's atoms, and its marks are the means around their 10% and 90% points. Its count includes its share of the bonds, so a formally empty shell has one too.", "Energies are from the Fermi level, and states are counted down to −12 eV, or −17 for Ac 6d and Br 4p. A shell may have gaps between its marks, so its centre is a mean and needn't be a level. Weight in a distant band can pull a mark far out, and the centre too.", "Densities of states are of both spins, and are converged to about 5%, except beside narrow peaks and in dips. Those at the Fermi level are averaged over about 0.1 eV, so beside a steep edge they take in its tail.", "The rest of the states lies in shells that aren't named, such as most elements' outer s, or in no orbital, as between the atoms. Most metals' empty p shells aren't projected on, so their neighbours' counts and shares take in part of that weight.", "The d shell of Ac is wide enough to take in part of the neighbours' states, so its weight in the filled states and at the Fermi level can be too high.", "The f shell of Ac is empty in the free atom, so its count is mixed in from other states, and its weight in the filled states and at the Fermi level depends much on the projection.", "These states are calculated without spin–orbit coupling, which would split Br 4p and Ir 5d."], "values": {"filled_shells": {"Ac 6d": {"electrons_per_atom": 1.9, "centre_eV": -2.95, "lower_mark_eV": -6.5, "upper_mark_eV": -0.2}, "Ac 5f": {"electrons_per_atom": 0.3, "centre_eV": -3.59, "lower_mark_eV": -5.9, "upper_mark_eV": -0.5}, "Ir 5d": {"electrons_per_atom": 7.8, "centre_eV": -2.67, "lower_mark_eV": -3.2, "upper_mark_eV": -2.3}, "Br 4p": {"electrons_per_atom": 5.3, "centre_eV": -5.29, "lower_mark_eV": -6.2, "upper_mark_eV": -4.4}}, "states_at_the_fermi_level_per_eV_per_atom": 0.39, "mean_states_per_eV_per_atom_in_ranges_from_the_fermi_level": {"−1.5 to 0 eV": 0.27, "−0.3 to 0 eV": 0.42, "0 to 0.3 eV": 0.36, "0 to 1.5 eV": 0.46}, "shares_at_the_fermi_level_percent": {"Ac 6d": 72, "Br 4p": 7, "Ac 5f": 5, "Ir 5d": 2, "the rest": 14}, "states_at_the_fermi_level_per_eV_per_atom_of_its_element": {"Ac 6d": 0.7, "Ac 5f": 0.053, "Ir 5d": 0.095, "Br 4p": 0.05}}, "structure": {"cell": {"a": 4.255, "b": 8.924, "c": 18.273}, "sites": [["Ac", "4g", 0, 0.2807, 0], ["Ac", "4i", 0, 0, 0.3297], ["Ir", "2c", 0.5, 0.5, 0], ["Br", "2b", 0, 0.5, 0.5], ["Br", "8l", 0, 0.2196, 0.1721]], "relaxed_in": "r²SCAN+rVV10", "starting_structure": "a calculated one from the Alexandria database"}, "ground_state": {"method": "r²SCAN+rVV10", "program": "our DFT code", "energy_above_hull_meV_per_atom": 55, "magnetic_order": "none"}, "notes_on_the_results": {"notes": ["Within 1.5 eV of the Fermi level the density of states, per eV and atom and averaged over about 0.1 eV, is highest (0.73) at +0.90 eV. Unaveraged, it is under 0.002, as in a gap or a very light band, from about −2.03 to −1.28 eV.", "The remaining notes are on the crystal's structure and ground state.", "The crystal's relaxation began in space group C2/m with 10 atoms in the primitive cell, and ended within 0.03 Å of the higher symmetry of space group Immm."]}, "run_times": {"this_property": ["Our DFT code, r²SCAN+rVV10 single point with density of states (10 atoms, 405 k-points, 2,048-point k-mesh for the density of states): 4.1 min on 16 vCPUs (Intel Xeon)."]}}